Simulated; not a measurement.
{"series": "Ions by the loss of Me from SnMe₄₋ₙBrₙ, in the gas", "what_changes": "the number of Me ligands that Br replaces, n", "about": "These values are gathered from the members' own records, and the series may have further members that aren't given here. A pair of members is compared in the methods that have both. The methods disagree on it if two put it in opposite orders, each by more than any stated margin, and it's otherwise too close to tell if one is within that margin. Signs are counted likewise. A percentage is null where the mean size is within the margin. Agreement between methods doesn't show that they're right.", "quantities": [{"quantity": "the threshold at 0 K of dissociative attachment, with the electron on what is lost, in eV", "methods_and_checks": ["A threshold is the least energy that an electron has to bring for the parts at rest, with no barrier or resonance calculated, and a negative one means that the step gives out energy. Single points in PySCF, in a triple-zeta basis with diffuse functions (quadruple zeta for CCSD(T)), on ωB97X-D3(BJ) structures, with a shared spin–orbit shift and, unless the value is vertical, zero-point energy. A member may never have been made. Each ion has the lowest form that any start reached. Other isomers weren't searched for, and may lie lower. Thresholds of attachment aren't checked against measurements."], "members": [{"member": "e⁻ + SnMe4 → SnMe3 + CH3⁻", "ωB97M-V": 2.95, "PBE0-D3(BJ)": 2.97, "r²SCAN-D4": 2.83, "B2GP-PLYP-D3(BJ)": 2.98, "CCSD(T)": 2.96}, {"member": "e⁻ + SnMe3Br → SnMe2Br + CH3⁻", "ωB97M-V": 2.88, "PBE0-D3(BJ)": 2.9, "r²SCAN-D4": 2.75, "B2GP-PLYP-D3(BJ)": 2.9, "CCSD(T)": 2.91}, {"member": "e⁻ + SnMe2Br2 → SnMeBr2 + CH3⁻", "ωB97M-V": 2.81, "PBE0-D3(BJ)": 2.82, "r²SCAN-D4": 2.67, "B2GP-PLYP-D3(BJ)": 2.84, "CCSD(T)": 2.84}, {"member": "e⁻ + SnMeBr3 → SnBr3 + CH3⁻", "ωB97M-V": 2.74, "PBE0-D3(BJ)": 2.74, "r²SCAN-D4": 2.6, "B2GP-PLYP-D3(BJ)": 2.76, "CCSD(T)": 2.77}], "agreement": {"margin": 0.05, "all methods": {"on_each_member's_sign": {"agree": 4, "disagree": 0}, "on_each_pair's_order": {"agree": 5, "disagree": 0, "too_close_to_tell": 1}}, "PBE0-D3(BJ) against ωB97M-V": {"on_each_member's_sign": {"agree": 4, "disagree": 0}, "on_each_pair's_order": {"agree": 6, "disagree": 0}, "mean_difference": 0.0125, "mean_absolute_difference_as_percent_of_the_mean_size": 0.4, "mean_absolute_difference_in_changes_between_members_as_percent_of_their_mean_size": 10.0}, "r²SCAN-D4 against ωB97M-V": {"on_each_member's_sign": {"agree": 4, "disagree": 0}, "on_each_pair's_order": {"agree": 6, "disagree": 0}, "mean_difference": -0.133, "mean_absolute_difference_as_percent_of_the_mean_size": 4.7, "mean_absolute_difference_in_changes_between_members_as_percent_of_their_mean_size": 10.0}, "B2GP-PLYP-D3(BJ) against ωB97M-V": {"on_each_member's_sign": {"agree": 4, "disagree": 0}, "on_each_pair's_order": {"agree": 6, "disagree": 0}, "mean_difference": 0.025, "mean_absolute_difference_as_percent_of_the_mean_size": 0.9, "mean_absolute_difference_in_changes_between_members_as_percent_of_their_mean_size": 5.7}, "CCSD(T) against ωB97M-V": {"on_each_member's_sign": {"agree": 4, "disagree": 0}, "on_each_pair's_order": {"agree": 5, "disagree": 0, "too_close_to_tell": 1}, "mean_difference": 0.025, "mean_absolute_difference_as_percent_of_the_mean_size": 0.9, "mean_absolute_difference_in_changes_between_members_as_percent_of_their_mean_size": 8.6}}}, {"quantity": "the threshold at 0 K of dissociative ionisation, in eV", "methods_and_checks": ["A threshold is the least energy that an electron has to bring for the parts at rest, with no barrier or resonance calculated, and a negative one means that the step gives out energy. Single points in PySCF, in a triple-zeta basis with diffuse functions (quadruple zeta for CCSD(T)), on ωB97X-D3(BJ) structures, with a shared spin–orbit shift and, unless the value is vertical, zero-point energy. A member may never have been made. Each ion has the lowest form that any start reached. Other isomers weren't searched for, and may lie lower. The check that follows covers only the members that are marked as within it. On 16 measured thresholds of dissociative ionisation (of halomethanes, three hydrides and three carbonyls), ωB97M-V is off by a mean of 0.25 eV (2.1%), which passes the limit of 3% that was set beforehand, as do its trends."], "members": [{"member": "e⁻ + SnMe4 → SnMe3⁺ + CH3 + 2 e⁻", "ωB97M-V": 9.3, "PBE0-D3(BJ)": 9.19, "r²SCAN-D4": 9.1, "B2GP-PLYP-D3(BJ)": 9.22, "CCSD(T)": 9.38}, {"member": "e⁻ + SnMe3Br → SnMe2Br⁺ + CH3 + 2 e⁻", "ωB97M-V": 9.84, "PBE0-D3(BJ)": 9.72, "r²SCAN-D4": 9.6, "B2GP-PLYP-D3(BJ)": 9.73, "CCSD(T)": 9.88}, {"member": "e⁻ + SnMe2Br2 → SnMeBr2⁺ + CH3 + 2 e⁻", "ωB97M-V": 10.44, "PBE0-D3(BJ)": 10.31, "r²SCAN-D4": 10.19, "B2GP-PLYP-D3(BJ)": 10.33, "CCSD(T)": 10.46}, {"member": "e⁻ + SnMeBr3 → SnBr3⁺ + CH3 + 2 e⁻", "ωB97M-V": 11.05, "PBE0-D3(BJ)": 10.93, "r²SCAN-D4": 10.8, "B2GP-PLYP-D3(BJ)": 10.94, "CCSD(T)": 11.04}], "agreement": {"margin": 0.05, "all methods": {"on_each_member's_sign": {"agree": 4, "disagree": 0}, "on_each_pair's_order": {"agree": 6, "disagree": 0}}, "PBE0-D3(BJ) against ωB97M-V": {"on_each_member's_sign": {"agree": 4, "disagree": 0}, "on_each_pair's_order": {"agree": 6, "disagree": 0}, "mean_difference": -0.12, "mean_absolute_difference_as_percent_of_the_mean_size": 1.2, "mean_absolute_difference_in_changes_between_members_as_percent_of_their_mean_size": 1.0}, "r²SCAN-D4 against ωB97M-V": {"on_each_member's_sign": {"agree": 4, "disagree": 0}, "on_each_pair's_order": {"agree": 6, "disagree": 0}, "mean_difference": -0.235, "mean_absolute_difference_as_percent_of_the_mean_size": 2.3, "mean_absolute_difference_in_changes_between_members_as_percent_of_their_mean_size": 2.7}, "B2GP-PLYP-D3(BJ) against ωB97M-V": {"on_each_member's_sign": {"agree": 4, "disagree": 0}, "on_each_pair's_order": {"agree": 6, "disagree": 0}, "mean_difference": -0.103, "mean_absolute_difference_as_percent_of_the_mean_size": 1.0, "mean_absolute_difference_in_changes_between_members_as_percent_of_their_mean_size": 1.5}, "CCSD(T) against ωB97M-V": {"on_each_member's_sign": {"agree": 4, "disagree": 0}, "on_each_pair's_order": {"agree": 6, "disagree": 0}, "mean_difference": 0.0325, "mean_absolute_difference_as_percent_of_the_mean_size": 0.4, "mean_absolute_difference_in_changes_between_members_as_percent_of_their_mean_size": 5.0}}}, {"quantity": "the threshold at 0 K of dissociative attachment, with the electron on what remains, in eV", "methods_and_checks": ["A threshold is the least energy that an electron has to bring for the parts at rest, with no barrier or resonance calculated, and a negative one means that the step gives out energy. Single points in PySCF, in a triple-zeta basis with diffuse functions (quadruple zeta for CCSD(T)), on ωB97X-D3(BJ) structures, with a shared spin–orbit shift and, unless the value is vertical, zero-point energy. A member may never have been made. Each ion has the lowest form that any start reached. Other isomers weren't searched for, and may lie lower. Thresholds of attachment aren't checked against measurements."], "members": [{"member": "e⁻ + SnMe4 → SnMe3⁻ + CH3", "ωB97M-V": 1.44, "PBE0-D3(BJ)": 1.42, "r²SCAN-D4": 1.19, "B2GP-PLYP-D3(BJ)": 1.37, "CCSD(T)": 1.39}, {"member": "e⁻ + SnMe3Br → SnMe2Br⁻ + CH3", "ωB97M-V": 0.56, "PBE0-D3(BJ)": 0.56, "r²SCAN-D4": 0.35, "B2GP-PLYP-D3(BJ)": 0.48, "CCSD(T)": 0.52}, {"member": "e⁻ + SnMe2Br2 → SnMeBr2⁻ + CH3", "ωB97M-V": -0.31, "PBE0-D3(BJ)": -0.32, "r²SCAN-D4": -0.51, "B2GP-PLYP-D3(BJ)": -0.39, "CCSD(T)": -0.34}, {"member": "e⁻ + SnMeBr3 → SnBr3⁻ + CH3", "ωB97M-V": -1.22, "PBE0-D3(BJ)": -1.25, "r²SCAN-D4": -1.43, "B2GP-PLYP-D3(BJ)": -1.33, "CCSD(T)": -1.24}], "agreement": {"margin": 0.05, "all methods": {"on_each_member's_sign": {"agree": 4, "disagree": 0}, "on_each_pair's_order": {"agree": 6, "disagree": 0}}, "PBE0-D3(BJ) against ωB97M-V": {"on_each_member's_sign": {"agree": 4, "disagree": 0}, "on_each_pair's_order": {"agree": 6, "disagree": 0}, "mean_difference": -0.015, "mean_absolute_difference_as_percent_of_the_mean_size": 1.7, "mean_absolute_difference_in_changes_between_members_as_percent_of_their_mean_size": 1.1}, "r²SCAN-D4 against ωB97M-V": {"on_each_member's_sign": {"agree": 4, "disagree": 0}, "on_each_pair's_order": {"agree": 6, "disagree": 0}, "mean_difference": -0.218, "mean_absolute_difference_as_percent_of_the_mean_size": 24.6, "mean_absolute_difference_in_changes_between_members_as_percent_of_their_mean_size": 1.7}, "B2GP-PLYP-D3(BJ) against ωB97M-V": {"on_each_member's_sign": {"agree": 4, "disagree": 0}, "on_each_pair's_order": {"agree": 6, "disagree": 0}, "mean_difference": -0.085, "mean_absolute_difference_as_percent_of_the_mean_size": 9.6, "mean_absolute_difference_in_changes_between_members_as_percent_of_their_mean_size": 1.4}, "CCSD(T) against ωB97M-V": {"on_each_member's_sign": {"agree": 4, "disagree": 0}, "on_each_pair's_order": {"agree": 6, "disagree": 0}, "mean_difference": -0.035, "mean_absolute_difference_as_percent_of_the_mean_size": 4.0, "mean_absolute_difference_in_changes_between_members_as_percent_of_their_mean_size": 1.1}}}]}